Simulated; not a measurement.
{"material": "amorphous SiO₂/largely crystalline HfO₂ with an oxide layer of 75% Po and 25% Ra", "family": "dipole layers between amorphous silica and largely crystalline hafnia", "design": {"dopant": "Ra", "codopant": "Po", "share": 75}, "added_cations_1e14_per_cm2": {"Po": 5.44, "Ra": 1.81}, "method": "Learned potentials made this structure. NEP89 quenched the two films, and PET-MAD relaxed them, and then, with every mass set to 25 u, melted the middle of the stack at 5000 K, held it at 3200 K for 4.5 ps, cooled it to 1400 K in 9 ps and then to 100 K, and relaxed it. r²SCAN at 500 eV (PAW, Γ point, dipole correction) then relaxed it for up to 12 steps, towards 0.12 eV/Å. Atoms tagged 0 stayed where the potentials put them, and those tagged 2 moved as one body. The undoped stacks' and crystalline oxides' values were calculated beforehand in the DFT code, with the same PAW files. A threshold shift is the vacuum step of a blank, which is the same stack with a layer of HfO₂, less this stack's.", "check_against_measurements": "This method missed its check: for six elements, differences between mean shifts were 0.32 V off, where 0.25 was allowed and predicting no change gives 0.44. That supports a large change's direction, and not its size. The other quantities are unchecked. No measured shift was compared for Po. No measured shift was compared for Ra.", "limits": "There is no silicon channel, gate metal or fixed charge, and the layer was put at the interface by hand. The potentials have no explicit long-range electrostatics. PET-MAD's energies favour large dipoles more than r²SCAN's do, so it probably exaggerates differences between layers. The slab's free faces can set its gap. The melt's height is fixed by an assumed volume for each oxide, which the added thickness mostly repeats.", "note": "This is one small glass. Its step scatters from glass to glass by 0.6 to 1.2 V, depending on the layer, so only the mean of many is a prediction. A state's shares are as the DFT code divides it among the atoms, and another division would give other shares.", "zero_of_the_shifts": "The blank only adds HfO₂ to HfO₂, which should shift nothing, yet its vacuum step lies 0.26 ± 0.05 V from that of the stack with no layer, for an unknown cause. So the zero of these shifts is unsure by about that much, and those from the blank were mostly more negative than the measured ones.", "threshold_shift_of_all_cells_V": {"mean": -1.266, "standard_error": 0.074, "cells": 126, "mean_from_the_stack_with_no_layer": -0.997}, "r2SCAN": {"vacuum_step_hafnia_less_silica_eV": -0.56, "slab_gap_eV": 2.878, "highest_filled_state_shares": {"Si": 0.01, "O": 0.94, "Hf": 0.03, "Po": 0.02, "Ra": 0.0}, "lowest_empty_state_shares": {"Si": 0.02, "O": 0.5, "Hf": 0.02, "Po": 0.44, "Ra": 0.0}, "threshold_shift_V": -0.835, "largest_force_left_eV_per_angstrom": 0.176, "dopants": {"Po": {"effective_coordination_number": 3.71, "oxygen_bond_angstrom": 2.084, "share_of_its_oxygens_on_Si": 0.35, "share_of_its_oxygens_on_Hf": 0.45}, "Ra": {"effective_coordination_number": 6.1, "oxygen_bond_angstrom": 2.753, "share_of_its_oxygens_on_Si": 0.27, "share_of_its_oxygens_on_Hf": 0.73}}, "Si_O_Si_bridges": 41, "oxygens_on_one_Si": 14, "O_O_bonds": 0}, "structure_from_the_learned_potentials": {"cell_angstrom": [10.5, 10.5, 30.0], "elements": "Si O O Si O O O O O O O O O O Si O O O O Si O Si O Si O O O Si O O Si O Si Si O O O O O Si O O Si Si Si Si Si O O O O O O Si Si O O O Si Si Si Si O O O O O O Si Si O O O O Hf O O Hf Hf O O Hf O O O O O Hf Hf O O Hf Hf O O Hf O O O O O Hf O O O Hf Hf Hf O O Hf O O O Hf O O O O O O O O Hf O Hf Hf Hf Hf O O O O O O O O Hf Hf Hf Hf O O O Po Po O Po O O O O O O O O Po Po Ra O O O Ra O Po O", "tags": "1001111100110100100000001010110110011001000101000001100100111100111110012212212222211111122211212111212122211212122211221122112121112212122211111111111111111111111111", "positions_angstrom": [[5.311, 5.148, 10.013], [6.033, 1.217, 6.454], [3.886, 8.082, 8.77], [2.91, 5.171, 11.84], [1.244, 1.15, 11.928], [9.151, 6.767, 11.809], [10.205, 0.384, 9.985], [6.049, 3.716, 10.197], [4.447, 2.524, 8.181], [1.002, 2.716, 5.417], [2.324, 3.68, 12.151], [8.2, 4.118, 11.496], [8.086, 0.843, 8.14], [2.976, 8.669, 12.14], [3.244, 1.565, 8.71], [6.092, 9.52, 7.986], [1.751, 6.332, 11.908], [9.304, 9.105, 8.189], [6.905, 5.936, 6.182], [1.547, 9.244, 6.021], [5.449, 5.414, 8.433], [9.769, 4.477, 8.65], [0.288, 3.91, 7.55], [2.596, 6.413, 6.144], [6.843, 9.8, 12.529], [10.462, 9.365, 5.742], [8.006, 9.654, 10.315], [6.982, 0.121, 7.156], [4.035, 5.614, 12.977], [3.716, 5.096, 10.428], [2.14, 1.703, 6.032], [10.119, 4.634, 12.996], [5.161, 7.598, 17.78], [4.805, 9.402, 8.957], [7.857, 9.764, 6.088], [8.638, 3.274, 9.134], [4.54, 7.563, 14.705], [8.753, 5.523, 7.96], [1.642, 5.239, 5.546], [2.527, 2.113, 11.749], [5.622, 3.816, 6.281], [9.032, 7.354, 6.125], [8.516, 5.862, 6.396], [9.535, 4.018, 14.404], [4.952, 2.414, 6.63], [0.105, 0.088, 11.547], [9.152, 8.893, 6.553], [4.192, 6.049, 6.124], [2.104, 0.169, 5.48], [2.278, 7.878, 5.439], [9.487, 4.816, 5.534], [2.91, 2.016, 10.196], [1.529, 7.892, 9.903], [5.515, 5.344, 6.797], [2.284, 7.912, 8.521], [5.396, 9.866, 10.422], [2.138, 6.531, 7.699], [2.01, 1.713, 7.668], [8.931, 10.327, 9.145], [1.706, 7.939, 11.508], [9.453, 5.191, 11.606], [7.559, 3.145, 10.371], [3.814, 0.082, 8.548], [1.738, 9.137, 7.624], [10.278, 4.992, 10.131], [9.435, 0.22, 12.632], [5.99, 6.309, 10.924], [7.189, 1.568, 10.863], [6.793, 10.475, 11.067], [0.465, 4.179, 5.959], [3.65, 2.209, 5.682], [3.663, 1.468, 12.725], [7.3, 10.066, 24.516], [2.052, 3.055, 24.534], [10.17, 10.12, 18.68], [2.053, 10.06, 24.522], [4.496, 6.552, 24.583], [2.059, 8.246, 20.435], [5.925, 3.056, 23.042], [9.74, 3.059, 24.58], [7.3, 3.063, 24.51], [0.68, 10.061, 23.05], [9.742, 6.563, 24.574], [1.542, 0.314, 14.711], [6.41, 10.09, 20.838], [0.878, 4.763, 19.139], [6.118, 4.565, 18.62], [9.911, 0.541, 14.728], [7.443, 4.841, 20.298], [2.052, 6.563, 24.532], [4.496, 3.05, 24.578], [0.682, 3.062, 23.059], [2.242, 5.032, 20.487], [0.901, 6.642, 21.026], [10.065, 4.81, 22.764], [4.854, 2.98, 18.943], [2.088, 8.308, 22.57], [0.862, 10.175, 20.883], [9.914, 10.45, 16.732], [3.943, 6.599, 17.356], [7.337, 8.31, 22.565], [7.341, 8.026, 20.43], [10.063, 8.312, 22.758], [3.222, 6.668, 20.015], [2.092, 4.813, 22.577], [8.595, 8.311, 24.147], [3.344, 1.303, 24.155], [7.479, 1.53, 20.475], [6.23, 6.402, 21.027], [7.338, 4.818, 22.561], [2.266, 1.262, 20.482], [4.495, 10.053, 24.58], [3.617, 1.197, 18.747], [9.741, 10.061, 24.573], [8.591, 1.31, 24.144], [7.335, 1.311, 22.558], [8.665, 3.248, 20.702], [8.535, 6.494, 19.979], [10.064, 1.314, 22.76], [4.809, 1.304, 22.759], [1.08, 8.638, 18.728], [3.403, 3.264, 20.299], [4.814, 4.807, 22.767], [3.344, 8.302, 24.156], [6.093, 3.063, 20.829], [4.957, 10.133, 19.235], [8.592, 4.81, 24.147], [8.609, 8.505, 12.722], [5.926, 10.056, 23.048], [0.896, 2.86, 20.92], [0.567, 3.13, 17.195], [4.674, 0.883, 15.284], [2.088, 1.315, 22.57], [4.812, 8.304, 22.765], [8.544, 9.03, 19.055], [7.302, 6.562, 24.526], [7.86, 3.866, 14.415], [0.683, 6.561, 23.055], [5.931, 6.557, 23.053], [3.347, 4.804, 24.16], [10.194, 3.081, 19.195], [3.527, 3.492, 17.416], [9.651, 5.068, 15.624], [9.069, 1.237, 19.292], [5.29, 7.458, 12.592], [2.179, 1.997, 17.03], [6.597, 2.723, 16.584], [3.799, 5.808, 15.411], [9.273, 8.953, 14.488], [8.656, 4.269, 18.403], [1.095, 1.307, 18.8], [5.611, 8.102, 19.311], [5.431, 4.706, 15.356], [7.853, 0.969, 14.796], [6.133, 1.308, 18.926], [6.541, 7.043, 17.144], [3.4, 10.371, 14.038], [6.394, 2.355, 14.572], [7.252, 9.367, 16.163], [4.731, 9.168, 17.419], [10.148, 2.514, 14.569], [0.404, 8.951, 11.844], [10.239, 6.539, 17.73], [3.442, 9.899, 20.515], [7.285, 4.74, 16.743], [7.088, 7.397, 13.533]]}, "structure_after_r2SCAN": {"cell_angstrom": [10.5, 10.5, 30.0], "elements": "Si O O Si O O O O O O O O O O Si O O O O Si O Si O Si O O O Si O O Si O Si Si O O O O O Si O O Si Si Si Si Si O O O O O O Si Si O O O Si Si Si Si O O O O O O Si Si O O O O Hf O O Hf Hf O O Hf O O O O O Hf Hf O O Hf Hf O O Hf O O O O O Hf O O O Hf Hf Hf O O Hf O O O Hf O O O O O O O O Hf O Hf Hf Hf Hf O O O O O O O O Hf Hf Hf Hf O O O Po Po O Po O O O O O O O O Po Po Ra O O O Ra O Po O", "tags": "1001111100110100100000001010110110011001000101000001100100111100111110012212212222211111122211212111212122211212122211221122112121112212122211111111111111111111111111", "positions_angstrom": [[5.289, 5.139, 9.998], [6.033, 1.217, 6.454], [3.886, 8.082, 8.77], [2.901, 5.168, 11.806], [1.269, 1.146, 11.925], [9.227, 6.764, 11.743], [10.227, 0.384, 9.958], [6.026, 3.71, 10.198], [4.447, 2.524, 8.181], [1.002, 2.716, 5.417], [2.314, 3.686, 12.133], [8.182, 4.169, 11.443], [8.086, 0.843, 8.14], [3.054, 8.606, 11.985], [3.244, 1.565, 8.71], [6.092, 9.52, 7.986], [1.74, 6.326, 11.899], [9.304, 9.105, 8.189], [6.905, 5.936, 6.182], [1.547, 9.244, 6.021], [5.449, 5.414, 8.433], [9.769, 4.477, 8.65], [0.288, 3.91, 7.55], [2.596, 6.413, 6.144], [6.821, 9.872, 12.547], [10.462, 9.365, 5.742], [8.018, 9.664, 10.329], [6.982, 0.121, 7.156], [4.044, 5.589, 12.914], [3.69, 5.095, 10.385], [2.14, 1.703, 6.032], [10.111, 4.589, 12.967], [5.248, 7.376, 17.77], [4.805, 9.402, 8.957], [7.857, 9.764, 6.088], [8.63, 3.275, 9.112], [4.585, 7.49, 14.661], [8.753, 5.523, 7.96], [1.642, 5.239, 5.546], [2.539, 2.126, 11.746], [5.622, 3.816, 6.281], [9.032, 7.354, 6.125], [8.516, 5.862, 6.396], [9.493, 3.879, 14.331], [4.952, 2.414, 6.63], [0.123, 0.105, 11.526], [9.152, 8.893, 6.553], [4.192, 6.049, 6.124], [2.104, 0.169, 5.48], [2.278, 7.878, 5.439], [9.487, 4.816, 5.534], [2.913, 2.019, 10.192], [1.477, 7.85, 9.867], [5.515, 5.344, 6.797], [2.284, 7.912, 8.521], [5.411, 9.863, 10.416], [2.138, 6.531, 7.699], [2.01, 1.713, 7.668], [8.938, 10.332, 9.14], [1.72, 7.918, 11.456], [9.477, 5.176, 11.581], [7.551, 3.162, 10.348], [3.814, 0.082, 8.548], [1.738, 9.137, 7.624], [10.312, 4.959, 10.119], [9.423, 0.216, 12.565], [5.965, 6.318, 10.88], [7.191, 1.585, 10.836], [6.794, 10.5, 11.072], [0.465, 4.179, 5.959], [3.65, 2.209, 5.682], [3.678, 1.502, 12.729], [7.319, 9.815, 24.437], [2.071, 2.804, 24.454], [10.205, 9.88, 18.629], [2.071, 9.809, 24.442], [4.515, 6.301, 24.503], [2.093, 7.991, 20.349], [5.944, 2.804, 22.963], [9.759, 2.808, 24.5], [7.319, 2.812, 24.43], [0.698, 9.81, 22.97], [9.76, 6.312, 24.494], [1.626, 0.298, 14.701], [6.446, 9.862, 20.757], [0.909, 4.485, 19.034], [6.089, 4.355, 18.556], [9.931, 0.434, 14.751], [7.431, 4.605, 20.247], [2.071, 6.312, 24.453], [4.515, 2.799, 24.498], [0.701, 2.811, 22.979], [2.235, 4.786, 20.404], [0.916, 6.396, 20.925], [10.084, 4.559, 22.685], [4.852, 2.739, 18.863], [2.107, 8.057, 22.491], [0.874, 9.93, 20.794], [10.014, 10.288, 16.677], [4.019, 6.41, 17.307], [7.356, 8.059, 22.486], [7.39, 7.781, 20.374], [10.082, 8.06, 22.679], [3.238, 6.408, 19.922], [2.11, 4.562, 22.498], [8.614, 8.06, 24.068], [3.363, 1.052, 24.076], [7.497, 1.29, 20.399], [6.243, 6.16, 20.946], [7.357, 4.567, 22.481], [2.296, 1.015, 20.414], [4.514, 9.802, 24.501], [3.657, 0.956, 18.698], [9.76, 9.81, 24.493], [8.61, 1.059, 24.064], [7.354, 1.06, 22.479], [8.672, 3.016, 20.619], [8.557, 6.229, 19.947], [10.083, 1.063, 22.68], [4.827, 1.053, 22.679], [1.146, 8.424, 18.638], [3.41, 3.02, 20.22], [4.833, 4.556, 22.688], [3.363, 8.051, 24.076], [6.099, 2.818, 20.746], [5.003, 9.915, 19.172], [8.611, 4.559, 24.068], [8.654, 8.512, 12.596], [5.945, 9.805, 22.968], [0.906, 2.616, 20.845], [0.477, 2.847, 17.091], [4.765, 0.589, 15.162], [2.107, 1.064, 22.491], [4.831, 8.053, 22.685], [8.621, 8.752, 19.01], [7.32, 6.311, 24.447], [7.839, 3.655, 14.216], [0.701, 6.31, 22.976], [5.95, 6.306, 22.973], [3.366, 4.553, 24.081], [10.189, 2.851, 19.134], [3.488, 3.282, 17.35], [9.514, 4.891, 15.59], [9.105, 0.986, 19.262], [5.281, 7.409, 12.545], [2.133, 1.798, 16.994], [6.519, 2.574, 16.498], [3.826, 5.742, 15.377], [9.365, 8.88, 14.33], [8.624, 4.059, 18.323], [1.128, 1.091, 18.742], [5.649, 7.872, 19.287], [5.435, 4.67, 15.247], [7.92, 0.851, 14.873], [6.173, 1.091, 18.84], [6.626, 6.798, 17.131], [3.404, 10.32, 13.919], [6.467, 2.163, 14.528], [7.049, 9.055, 15.766], [4.836, 8.936, 17.358], [10.179, 2.412, 14.467], [0.47, 8.978, 11.824], [10.214, 6.346, 17.738], [3.472, 9.64, 20.429], [7.283, 4.554, 16.745], [7.116, 7.41, 13.396]]}, "run_times": ["melt and quench of 2 cells with the learned potential PET-MAD, 64 runs (166 atoms): 2,063 to 6,003 s each on 4 vCPUs (AMD EPYC, Intel Xeon).", "r²SCAN relaxation, 128 runs (166 atoms): 557 to 3,109 s each on 16 vCPUs (AMD EPYC, Intel Xeon).", "HSE06 single point, 4 runs (166 atoms): 847 to 1,569 s each on 16 vCPUs (AMD EPYC, Intel Xeon)."]}